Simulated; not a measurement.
{"formula": "Ca4DyO(BO3)3", "space_group": "Cm", "property": "band gap", "method": {"name": "HSE06, without phonons or spin–orbit coupling", "program": "our DFT code"}, "notes": ["Real 4f levels can lie within the gap, and absorb light below it.", "The remaining notes are on the crystal's structure and ground state.", "Dy is calculated as trivalent, with its 4f electrons held in the core, so their moment and levels are left out. Its PAW file is pslibrary's, regenerated with an added f projector that was set by agreement with VASP."], "structure": {"cell": {"a": 8.057, "b": 15.962, "c": 3.525, "beta": 101.24}, "sites": [["Ca", "4b", 0, 0.112, 0], ["Ca", "4b", 0.1206, 0.317, 0.3254], ["Dy", "2a", 0.3612, 0, 0.6748], ["B", "2a", 0.7315, 0, 0.372], ["B", "4b", 0.3085, 0.1937, 0.754], ["O", "2a", 0.1896, 0, 0.0958], ["O", "2a", 0.557, 0, 0.2755], ["O", "4b", 0.1498, 0.1727, 0.5572], ["O", "4b", 0.318, 0.4253, 0.4201], ["O", "4b", 0.3304, 0.2681, 0.9526], ["O", "4b", 0.4445, 0.1407, 0.7485]], "relaxed_in": "r²SCAN", "starting_structure": "a calculated one from the Open Quantum Materials Database"}, "values": {"band_gap_eV": 6.23, "gap_type": "direct", "valence_top_at": "Γ", "conduction_bottom_at": "Γ", "least_direct_gap_eV": 6.23}, "ground_state": {"method": "r²SCAN", "program": "our DFT code", "energy_above_hull_meV_per_atom": 3, "band_gap_eV": 5.12, "magnetic_order_without_4f_moments": "none"}, "notes_on_the_results": {"on_the_method": {"known_error": "In our tests on 19 crystals other than halides to which it gave over 6 eV, HSE06 missed the measured gap, mostly an edge of absorption, by 0.65 eV on average, and was usually too narrow."}}, "run_times": {"this_property": ["Our DFT code, HSE06 single point with band energies (18 atoms, 24 k-points, bands at 3 k-points): 60 s on 16 vCPUs (AMD EPYC)."]}}